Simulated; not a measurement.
{"formula": "YAgOS", "space_group": "Pcca", "property": "Bader charges", "method": {"name": "r²SCAN, with Bader's analysis of the density", "program": "our DFT code", "known_error": "In our tests on over 100 crystals, our DFT code's and VASP's mean charges of an element differed by 0.01 e in the median, and by about 0.3 e at most, in perchlorates, where our DFT code's match a calculation with all the electrons."}, "notes": ["A Bader charge is not an oxidation state: in a salt it's usually smaller, and in an alloy it also counts how the atoms share the space.", "Our own script averages the atoms' charges, and gives any maximum of the density on a bond between two like atoms of a non-metal or metalloid to those atoms.", "The remaining notes are on the crystal's structure and ground state.", "r²SCAN puts Cu's and Ag's filled d levels too high, so such a compound's gap is typically 0.6 to 1.1 eV too narrow, and can close."], "structure": {"cell": {"a": 5.407, "b": 9.302, "c": 5.518}, "sites": [["Ag", "4d", 0.25, 0, 0.1329], ["Y", "4c", 0, 0.3796, 0.25], ["O", "4e", 0.25, 0.5, 0.001], ["S", "4c", 0, 0.787, 0.25]], "relaxed_in": "r²SCAN", "starting_structure": "a calculated one from the Open Quantum Materials Database"}, "values": {"mean_charges_e": {"Ag": 0.29, "Y": 2.18, "O": -1.41, "S": -1.07}, "mean_basin_volumes_Å3": {"Ag": 18.1, "Y": 13.5, "O": 12.5, "S": 25.3}}, "ground_state": {"method": "r²SCAN", "program": "our DFT code", "energy_above_hull_meV_per_atom": 52, "magnetic_order": "none"}, "run_times": {"this_property": ["Our DFT code, r²SCAN single point with Bader charges (16 atoms, 150 k-points): 27 s on 4 vCPUs (AMD EPYC)."]}}